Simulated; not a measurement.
{"formula": "AuCrSnS3", "space_group": "Cmcm", "property": "Mössbauer parameters", "of": {"nucleus": "119Sn"}, "method": {"name": "r²SCAN", "program": "dft", "known_error": "In our tests its isomer shifts missed 27 measured ones by 0.12 mm/s on average, and its splittings were typically a quarter off, and too large for tin(II)."}, "notes": ["The parameters are for atoms at rest. Velocities are for the γ ray of 23.87 keV. The splitting has the sign of eQVzz, for the excited level's tabulated quadrupole moment Q of −132 mb (Stone, IAEA, INDC(NDS)-0833, 2021).", "The hyperfine field rests on the calculated magnetic order, leaves out its orbital and dipolar parts, and isn't given as a value. At Sb in Pd₂MnSb it was 15% too large (Phys. Rev. C 13, OSTI 7362589).", "The isomer shift is against CaSnO₃ or SnO₂, from the density at the nucleus by a straight line that is fitted to the measured shifts of 27 sites. How well it ranks similar crystals hasn't been tested.", "Spin–orbit coupling is left out, which can move the gradients at and beside Au and Sn. In our tests it moved some heavy elements' by next to nothing, and Bi's in Bi₂Se₃ by over half.", "The gradients are those of the magnetic state, whose order, uneven filling of the orbitals or slight distortion can give a site a gradient or an asymmetry that the structure's symmetry forbids.", "The remaining notes are on the crystal's structure and ground state.", "r²SCAN can choose the wrong magnetic order, or give one to a crystal that really has none."], "caution": "The crystal's structure or ground state is in some doubt; see the notes after the results.", "values": {"sites": {"Sn": {"isomer_shift_mm_per_s": 2.81, "quadrupole_splitting_mm_per_s": 1.2, "Vzz_1e21_V_per_m2": -13.7, "asymmetry": 0.57, "Vzz_axis": "along b", "contact_hyperfine_field_T": null}}}, "structure": {"cell": {"a": 3.634, "b": 14.155, "c": 9.679}, "sites": [["Au", "4c", 0, 0.3336, 0.25], ["Cr", "4a", 0, 0, 0], ["Sn", "4c", 0, 0.6766, 0.25], ["S", "4c", 0, 0.043, 0.25], ["S", "8f", 0, 0.3865, 0.02]], "relaxed_in": "r²SCAN", "starting_structure": "a calculated one from the Open Quantum Materials Database"}, "ground_state": {"method": "r²SCAN", "program": "dft", "energy_above_hull_meV_per_atom": 78, "magnetic_order": "antiferromagnetic"}, "notes_on_the_results": {"notes": ["At Sn the calculation gives a contact hyperfine field of zero.", "By Löwdin's projections, Sn's valence shell holds 1.69 s and 1.94 p electrons, of which the p orbital along the axis of Vzz holds 0.78 electrons, and the two across it 0.58 each on average. These counts move charge from anions to cations, so they compare only between sites with like neighbours, and to about 0.03 electron. In our tests an imbalance of under 0.2 electron followed the gradient poorly. In a few test crystals an s electron was worth about +3.6 mm/s of shift, and a p electron −0.4.", "The remaining notes are on the crystal's structure and ground state.", "Without a U, the gap in r²SCAN of a compound with moments on an open d shell can be several times too narrow."]}, "run_times": {"this_property": ["r²SCAN single point with electric field gradients (24 atoms, 216 k-points, spin-polarised): 66 s on 16 vCPUs (AMD EPYC).", "r²SCAN single point (24 atoms, 216 k-points, spin-polarised): 81 s on 16 vCPUs (AMD EPYC).", "Together these used 39 vCPU-minutes."]}}